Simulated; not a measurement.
{"formula": "Na6Si3OS8", "space_group": "P2_1/c", "property": "the gap in a hybrid whose exact exchange follows the crystal's screening at every distance", "method": {"name": "a range-separated dielectric-dependent hybrid, starting from the crystal as relaxed in r²SCAN", "program": "dft", "run_in": "DD-RSH-CAM", "in_general": "DD-RSH-CAM (Chen et al., 2018, Phys. Rev. Materials 2, 073803) has full exact exchange at short range, and at long range a share 1/ε∞, by r²SCAN. Elements beyond Ni bring spin–orbit coupling, except beside some lanthanides. Zero-point motion is omitted. On 37 semiconductors without O or Cu, at measured cells, its mean error was 0.16 eV, and plain HSE06's 0.22. Many oxides' gaps are 0.5 to 1 eV too wide. The DFT code gives the permittivity, the screening and the levels. Our own scripts fit the range, and find the band edges, taking levels between the k-mesh's points from a like hybrid of shorter range."}, "notes": ["The DFT code calculated the crystal as relaxed in r²SCAN, with no atom moved, and made its orbitals self-consistent in the dielectric-dependent hybrid DD-RSH-CAM. Here its share of exact exchange falls from 100% at short range to 29.2% at long range, and the rest is PBE's. The share is half way down when two electrons are 0.40 Å apart."], "values": {"band_gap_by_DD-RSH-CAM_in_eV": 5.88, "excess_of_the_least_direct_gap_over_the_band_gap_by_DD-RSH-CAM_in_eV": 0.09, "electronic_permittivity_by_r²SCAN": 3.42, "inverse_range_of_the_screening_in_Å⁻¹": 1.19}, "structure": {"cell": {"a": 6.798, "b": 14.33, "c": 17.489, "beta": 112.23}, "sites": [["Na", "4e", 0.0105, 0.0744, 0.0888], ["Na", "4e", 0.0712, 0.6521, 0.8626], ["Na", "4e", 0.1024, 0.1861, 0.3256], ["Na", "4e", 0.2739, 0.0622, 0.5277], ["Na", "4e", 0.3485, 0.5011, 0.2919], ["Na", "4e", 0.4592, 0.1726, 0.9869], ["Si", "4e", 0.1911, 0.6462, 0.6509], ["Si", "4e", 0.3043, 0.643, 0.1246], ["Si", "4e", 0.4884, 0.2321, 0.1754], ["O", "4e", 0.1874, 0.7417, 0.1295], ["S", "4e", 0.0869, 0.5381, 0.1229], ["S", "4e", 0.1026, 0.1164, 0.843], ["S", "4e", 0.2092, 0.2464, 0.072], ["S", "4e", 0.2464, 0.6757, 0.3417], ["S", "4e", 0.2863, 0.5622, 0.574], ["S", "4e", 0.4116, 0.141, 0.2603], ["S", "4e", 0.4179, 0.6357, 0.0301], ["S", "4e", 0.4365, 0.6289, 0.775]], "relaxed_in": "r²SCAN", "starting_structure": "a measured one from the Crystallography Open Database"}, "notes_on_the_results": {"notes": ["The share at long range is the inverse of the electronic permittivity, which by perturbation theory in r²SCAN is 3.42, the mean of the principal values 3.26, 3.45 and 3.56.", "The inverse range, μ = 1.19 Å⁻¹, is fitted to the screening, as calculated at 3588 wavevectors in the random-phase approximation on r²SCAN's bands.", "Band gap in DD-RSH-CAM, without spin–orbit coupling: 5.88 eV, indirect, from the zone-boundary point k = (0.5, 0, 0) to Γ. The least direct gap is 5.98 eV, at Γ. Here k is in the reciprocal axes of the conventional cell."]}, "run_times": {"this_calculation": ["r²SCAN DFPT permittivity and Born charges with their ground state (72 atoms, 8 k-points, further k-points of its own for the field's response): 2.8 min on 16 vCPUs (Intel Xeon).", "RPA@r²SCAN dielectric matrix at one q-point with its ground state (72 atoms, 2 k-points, 6,579 empty bands, 100 eV screening cutoff): 1.8 h on 16 vCPUs (Intel Xeon).", "DD-RSH-CAM single point (72 atoms, 4 k-points): 5.1 min on 32 vCPUs (AMD EPYC).", "DD-RSH-CAM's screened stand-in single point with band energies (72 atoms, 4 k-points, bands at 7 k-points): 73 min on 32 vCPUs (AMD EPYC).", "Together these used 70 vCPU-hours."]}}